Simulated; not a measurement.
{"formula": "Zr2As2SeS", "space_group": "Imm2", "property": "plasma frequency and Fermi velocity", "method": {"name": "r²SCAN", "program": "The DFT code and BoltzTraP2 26.3.1", "known_error": "In our tests on 28 metals, its plasma frequencies missed the measured ones by 13% in the median and were mostly too high, most of all in the magnets Fe and FeSn, at 1.7 and 2.6 times the measured."}, "notes": ["BoltzTraP2 interpolated the bands from 13543 irreducible k-points. The sums over the Fermi surface are at 300 K, without spin–orbit coupling. The plasma frequency is Drude's, unscreened. All electrons are taken to have one mean free path λ, which isn't calculated. Correlations that make electrons heavier are left out."], "caution": "Some of these results are doubtful; see the notes after them.", "structure": {"cell": {"a": 3.665, "b": 5.178, "c": 12.664}, "sites": [["Zr", "2a", 0, 0, 0], ["Zr", "2a", 0, 0, 0.2705], ["As", "4d", 0, 0.2371, 0.6337], ["Se", "2b", 0, 0.5, 0.3436], ["S", "2b", 0, 0.5, 0.9204]], "relaxed_in": "r²SCAN", "starting_structure": "a calculated one from the Open Quantum Materials Database"}, "values": {"plasma_frequency_eV": 1.46, "rms_fermi_velocity_1e5_m_per_s": 3.3, "resistivity_times_mean_free_path_1e-16_ohm_m2": 87.5, "lowest_plasma_frequency_eV": 0.76, "highest_plasma_frequency_eV": 2.27, "resistivity_times_mean_free_path_along_best_axis_1e-16_ohm_m2": 38.8, "resistivity_times_mean_free_path_along_worst_axis_1e-16_ohm_m2": 234}, "ground_state": {"method": "r²SCAN", "program": "dft", "energy_above_hull_meV_per_atom": 12, "magnetic_order": "none"}, "notes_on_the_results": {"notes": ["The plasma frequency is 2.27 eV along a, 0.80 along b and 0.76 along c, with a root mean square of 1.46. On their own k-mesh, these sums have 0.15 states per eV and atom at the Fermi level.", "The resistivity times λ is 38.8 × 10⁻¹⁶ Ω m² along a, 233 along c and 234 along b, with a harmonic mean of 87.5.", "In this method it has few carriers, whose number rests on a slight overlap of the bands, so these figures are only rough."]}, "run_times": {"this_property": ["r²SCAN single point with band energies (6 atoms, 432 k-points, bands at 112 k-points): 19 s on 4 vCPUs (AMD EPYC).", "r²SCAN single point with band energies, 16 runs (6 atoms, 432 k-points): from 12 s (bands at 320 k-points) to 37 s (bands at 2,708 k-points) on 16 vCPUs (AMD EPYC), summing to 6.6 min.", "BoltzTraP2, band interpolation and Boltzmann transport, 4 runs (6 atoms, 5 bands): from 3 s (112 irreducible k-points) to 23 s (2,155 irreducible k-points) on 4 vCPUs (AMD EPYC), summing to 36 s.", "BoltzTraP2, band interpolation and Boltzmann transport, 2 runs (6 atoms, 5 bands): 2.0 min (6,581 irreducible k-points) and 17 min (13,543 irreducible k-points) on 32 vCPUs.", "Together these used 12 vCPU-hours."]}}